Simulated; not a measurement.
{"series": "Ta on Zn's site in different crystals", "what_changes": "the host, in order of its band gap", "about": "These values are gathered from the members' own records, and the series may have further members that aren't given here. A pair of members is compared in the methods that have both. The methods disagree on it if two put it in opposite orders, each by more than any stated margin, and it's otherwise too close to tell if one is within that margin. Signs are counted likewise. A percentage is null where the mean size is within the margin. Agreement between methods doesn't show that they're right.", "quantities": [{"quantity": "the donor level, at which it stops being positive, in eV below the conduction-band bottom", "methods_and_checks": ["Each member is one guest atom in a supercell at one k-point, corrected for the cell's size, and usually by a larger cell in r²SCAN, which in narrow gaps has four. With VASP its structures were searched for in PBEsol and relaxed in r²SCAN, with rVV10 where that is named. The hybrids HSE06 and DD-RSH-CAM, in our DFT code, start mainly from those and from each other's, and r²SCAN's levels are set against HSE06's band edges, so the three aren't independent. Spin–orbit coupling is left out. Where an element has several sites, members may be on different ones. A value that isn't settled is left out, and the members' own records have further doubts. On 104 measured levels r²SCAN was 14% of the gap off on average, which passed our mark. It missed on 3d metals on a site and in Ge. On 105 measured levels HSE06 was 13% of the gap off on average, which passed our mark. It missed on 3d metals on a site, on interstitials and in Ge. On 98 measured levels DD-RSH-CAM was 16% of the gap off on average, which passed our mark. It missed on 3d metals on a site, on interstitials, in Ge, on single acceptors, on interstitial hydrogen and on 3d metals. The tests of the method as it's run here weren't blind: the calculation, and our rules for which values count, were refined after results on those cases had been seen, though nothing was fitted to them. In earlier blind tests against measurement, all three passed our mark on hydrogen and missed it on single donors, and r²SCAN passed it on 3d metals and missed it on single acceptors. A level in the gap is never negative, so the tally of signs says nothing here."], "members": [{"member": "ZnO (P6_3mc)", "note": "None is counted, though there may be one, in r²SCAN. It isn't settled in HSE06 and DD-RSH-CAM. It was also given starting structures that our other runs suggested, which other members may have lacked."}, {"member": "ZnInGaO4 (R3m)", "note": "None is counted, though there may be one, in r²SCAN. It isn't settled in HSE06 and DD-RSH-CAM."}, {"member": "ZnTe (F-43m)", "r²SCAN+rVV10": 0.66, "HSE06": 0.69, "DD-RSH-CAM": 0.99}, {"member": "ZnSe (F-43m)", "note": "It isn't settled in r²SCAN and HSE06.", "DD-RSH-CAM": 0.32}, {"member": "MgZn7Se8 (F-43m)", "note": "It isn't settled in r²SCAN and HSE06.", "DD-RSH-CAM": 0.29}, {"member": "Zn2SnO4 (P4_122)", "note": "None is counted, though there may be one, in r²SCAN. It isn't settled in HSE06 and DD-RSH-CAM."}, {"member": "MgZn3Se4 (P-43m)", "note": "It isn't settled in r²SCAN.", "HSE06": 0.03, "DD-RSH-CAM": 0.39}, {"member": "Zn4SeS3 (P-43m)", "r²SCAN": 0.27, "HSE06": 0.31, "DD-RSH-CAM": 0.58}, {"member": "MgZnSe2 (P-4m2)", "r²SCAN+rVV10": 0.19, "HSE06": 0.2, "DD-RSH-CAM": 0.59}, {"member": "MgZnO2 (Pmc2_1)", "note": "None is counted, though there may be one, in r²SCAN. It isn't settled in HSE06 and DD-RSH-CAM."}, {"member": "ZnS (F-43m)", "r²SCAN": 0.39, "HSE06": 0.43, "DD-RSH-CAM": 0.71}], "agreement": {"margin": 0.05, "all methods": {"on_each_member's_sign": {"agree": 4, "disagree": 0, "too_close_to_tell": 1}, "on_each_pair's_order": {"agree": 9, "disagree": 0, "too_close_to_tell": 1}}, "HSE06 against DD-RSH-CAM": {"on_each_member's_sign": {"agree": 4, "disagree": 0, "too_close_to_tell": 1}, "on_each_pair's_order": {"agree": 9, "disagree": 0, "too_close_to_tell": 1}, "mean_difference": -0.32, "mean_absolute_difference_as_percent_of_the_mean_size": 49.1, "mean_absolute_difference_in_changes_between_members_as_percent_of_their_mean_size": 24.1}, "r²SCAN+rVV10 against DD-RSH-CAM": {"on_each_member's_sign": {"agree": 2, "disagree": 0}, "on_each_pair's_order": {"agree": 1, "disagree": 0}, "mean_difference": -0.365, "mean_absolute_difference_as_percent_of_the_mean_size": 46.2, "mean_absolute_difference_in_changes_between_members_as_percent_of_their_mean_size": 17.5}, "r²SCAN against DD-RSH-CAM": {"on_each_member's_sign": {"agree": 2, "disagree": 0}, "on_each_pair's_order": {"agree": 1, "disagree": 0}, "mean_difference": -0.315, "mean_absolute_difference_as_percent_of_the_mean_size": 48.8, "mean_absolute_difference_in_changes_between_members_as_percent_of_their_mean_size": 7.7}}}, {"quantity": "the acceptor level, at which it turns negative, in eV above the valence-band top", "methods_and_checks": ["Each member is one guest atom in a supercell at one k-point, corrected for the cell's size, and usually by a larger cell in r²SCAN, which in narrow gaps has four. With VASP its structures were searched for in PBEsol and relaxed in r²SCAN, with rVV10 where that is named. The hybrids HSE06 and DD-RSH-CAM, in our DFT code, start mainly from those and from each other's, and r²SCAN's levels are set against HSE06's band edges, so the three aren't independent. Spin–orbit coupling is left out. Where an element has several sites, members may be on different ones. A value that isn't settled is left out, and the members' own records have further doubts. On 104 measured levels r²SCAN was 14% of the gap off on average, which passed our mark. It missed on 3d metals on a site and in Ge. On 105 measured levels HSE06 was 13% of the gap off on average, which passed our mark. It missed on 3d metals on a site, on interstitials and in Ge. On 98 measured levels DD-RSH-CAM was 16% of the gap off on average, which passed our mark. It missed on 3d metals on a site, on interstitials, in Ge, on single acceptors, on interstitial hydrogen and on 3d metals. The tests of the method as it's run here weren't blind: the calculation, and our rules for which values count, were refined after results on those cases had been seen, though nothing was fitted to them. In earlier blind tests against measurement, all three passed our mark on hydrogen and missed it on single donors, and r²SCAN passed it on 3d metals and missed it on single acceptors. A level in the gap is never negative, so the tally of signs says nothing here."], "members": [{"member": "ZnO (P6_3mc)", "note": "None is counted, though there may be one, in r²SCAN. It isn't settled in HSE06 and DD-RSH-CAM. It was also given starting structures that our other runs suggested, which other members may have lacked."}, {"member": "ZnInGaO4 (R3m)", "note": "None is counted, though there may be one, in r²SCAN. It isn't settled in HSE06 and DD-RSH-CAM."}, {"member": "ZnTe (F-43m)", "r²SCAN+rVV10": 1.9, "HSE06": 2.03, "DD-RSH-CAM": 2.27}, {"member": "ZnSe (F-43m)", "note": "None was found in DD-RSH-CAM. None is counted, though there may be one, in r²SCAN and HSE06."}, {"member": "MgZn7Se8 (F-43m)", "note": "None was found in DD-RSH-CAM. None is counted, though there may be one, in r²SCAN and HSE06."}, {"member": "Zn2SnO4 (P4_122)", "note": "None is counted, though there may be one, in r²SCAN. It isn't settled in HSE06 and DD-RSH-CAM."}, {"member": "MgZn3Se4 (P-43m)", "note": "None was found in HSE06 and DD-RSH-CAM. None is counted, though there may be one, in r²SCAN."}, {"member": "Zn4SeS3 (P-43m)", "r²SCAN": 2.81, "HSE06": 2.93, "DD-RSH-CAM": 3.45}, {"member": "MgZnSe2 (P-4m2)", "note": "None was found in HSE06.", "r²SCAN+rVV10": 2.85, "DD-RSH-CAM": 3.67}, {"member": "MgZnO2 (Pmc2_1)", "note": "None is counted, though there may be one, in r²SCAN. It isn't settled in HSE06 and DD-RSH-CAM."}, {"member": "ZnS (F-43m)", "note": "None was found in each method."}], "agreement": {"margin": 0.05, "all methods": {"on_each_member's_sign": {"agree": 3, "disagree": 0}, "on_each_pair's_order": {"agree": 2, "disagree": 0}}, "r²SCAN+rVV10 against DD-RSH-CAM": {"on_each_member's_sign": {"agree": 2, "disagree": 0}, "on_each_pair's_order": {"agree": 1, "disagree": 0}, "mean_difference": -0.595, "mean_absolute_difference_as_percent_of_the_mean_size": 20.0, "mean_absolute_difference_in_changes_between_members_as_percent_of_their_mean_size": 32.1}, "HSE06 against DD-RSH-CAM": {"on_each_member's_sign": {"agree": 2, "disagree": 0}, "on_each_pair's_order": {"agree": 1, "disagree": 0}, "mean_difference": -0.38, "mean_absolute_difference_as_percent_of_the_mean_size": 13.3, "mean_absolute_difference_in_changes_between_members_as_percent_of_their_mean_size": 23.7}}}, {"quantity": "formation energy from the elements at 0 K, with the Fermi level in mid-gap, in eV", "methods_and_checks": ["The guest comes from its element at 0 K, and any atom that it replaces returns to its own, so no compound limits their chemical potentials. The Fermi level is in the middle of HSE06's gap, and each method has its own lowest charge there. The elements have r²SCAN's structures and magnetic orders in each method, but for weak moments and moves worth under 0.05 eV, and any change that r²SCAN found in a larger supercell is added in each. Unless it's noted otherwise, the r²SCAN and rev-vdW-DF2 values are VASP's, shifted by our DFT code's difference from it on single points in r²SCAN. The HSE06 value comes from the same code and supercells as its levels, with no dispersion forces. The rev-vdW-DF2 value comes from single points in VASP on r²SCAN's structures and spins, at each charge within 0.5 eV of the lowest in r²SCAN. HSE06's and rev-vdW-DF2's formation energies haven't been checked against measurements."], "members": [{"member": "ZnO (P6_3mc)", "note": "HSE06's value rests on elemental Ta, and a hybrid is poorly suited to a metal with partly filled d bands. The shift of VASP's values is 0.26 eV downwards. It was also given starting structures that our other runs suggested, which other members may have lacked.", "r²SCAN": -4.01, "HSE06": -4.0, "rev-vdW-DF2": -3.81}, {"member": "ZnInGaO4 (R3m)", "note": "HSE06's value rests on elemental Ta, and a hybrid is poorly suited to a metal with partly filled d bands. The shift of VASP's values is 0.25 eV downwards.", "r²SCAN": -5.76, "HSE06": -5.71, "rev-vdW-DF2": -5.5}, {"member": "ZnTe (F-43m)", "note": "HSE06's value rests on elemental Ta, and a hybrid is poorly suited to a metal with partly filled d bands.", "r²SCAN+rVV10": 2.98, "HSE06": 3.06, "rev-vdW-DF2": 3.34}, {"member": "ZnSe (F-43m)", "r²SCAN": 2.22, "rev-vdW-DF2": 2.61}, {"member": "MgZn7Se8 (F-43m)", "r²SCAN": 2.14, "rev-vdW-DF2": 2.57}, {"member": "Zn2SnO4 (P4_122)", "note": "HSE06's value rests on elemental Ta, and a hybrid is poorly suited to a metal with partly filled d bands. The shift of VASP's values is 0.24 eV downwards.", "r²SCAN": -4.93, "HSE06": -4.92, "rev-vdW-DF2": -4.76}, {"member": "MgZn3Se4 (P-43m)", "note": "The charge in mid-gap is +1 in r²SCAN, +1 in HSE06, +2 in rev-vdW-DF2. HSE06's value rests on elemental Ta, and a hybrid is poorly suited to a metal with partly filled d bands.", "r²SCAN": 2.17, "HSE06": 2.22, "rev-vdW-DF2": 2.55}, {"member": "Zn4SeS3 (P-43m)", "note": "HSE06's value rests on elemental Ta, and a hybrid is poorly suited to a metal with partly filled d bands.", "r²SCAN": 2.09, "HSE06": 2.15, "rev-vdW-DF2": 2.48}, {"member": "MgZnSe2 (P-4m2)", "note": "The charge in mid-gap is +1 in r²SCAN+rVV10, +1 in HSE06, +2 in rev-vdW-DF2. HSE06's value rests on elemental Ta, and a hybrid is poorly suited to a metal with partly filled d bands.", "r²SCAN+rVV10": 2.27, "HSE06": 2.27, "rev-vdW-DF2": 2.63}, {"member": "MgZnO2 (Pmc2_1)", "note": "HSE06's value rests on elemental Ta, and a hybrid is poorly suited to a metal with partly filled d bands. The shift of VASP's values is 0.25 eV downwards.", "r²SCAN": -3.15, "HSE06": -3.09, "rev-vdW-DF2": -2.98}, {"member": "ZnS (F-43m)", "note": "HSE06's value rests on elemental Ta, and a hybrid is poorly suited to a metal with partly filled d bands.", "r²SCAN": 2.04, "HSE06": 2.12, "rev-vdW-DF2": 2.4}], "agreement": {"margin": 0.1, "all methods": {"on_each_member's_sign": {"agree": 11, "disagree": 0}, "on_each_pair's_order": {"agree": 42, "disagree": 0, "too_close_to_tell": 9}}, "r²SCAN against rev-vdW-DF2": {"on_each_member's_sign": {"agree": 9, "disagree": 0}, "on_each_pair's_order": {"agree": 29, "disagree": 0, "too_close_to_tell": 7}, "mean_difference": -0.306, "mean_absolute_difference_as_percent_of_the_mean_size": 9.3, "mean_absolute_difference_in_changes_between_members_as_percent_of_their_mean_size": 3.0}, "HSE06 against rev-vdW-DF2": {"on_each_member's_sign": {"agree": 9, "disagree": 0}, "on_each_pair's_order": {"agree": 32, "disagree": 0, "too_close_to_tell": 4}, "mean_difference": -0.25, "mean_absolute_difference_as_percent_of_the_mean_size": 7.4, "mean_absolute_difference_in_changes_between_members_as_percent_of_their_mean_size": 2.5}, "r²SCAN+rVV10 against rev-vdW-DF2": {"on_each_member's_sign": {"agree": 2, "disagree": 0}, "on_each_pair's_order": {"agree": 1, "disagree": 0}, "mean_difference": -0.36, "mean_absolute_difference_as_percent_of_the_mean_size": 12.1, "mean_absolute_difference_in_changes_between_members_as_percent_of_their_mean_size": 0.0}}}]}